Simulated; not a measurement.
{"formula": "ScZrInGa", "space_group": "P4mm", "property": "relaxed structure and formation energy", "method": {"name": "r²SCAN", "program": "dft", "known_error": "On alloys and other crystals with few anions or none in our tests, it missed measured formation enthalpies by 0.05 eV per atom and volumes by 1.5% on average. Its competing phases and elements may have used any of our builds. Put on one zero, their energies agreed within 0.13 meV per atom in nine of ten, but about one magnetic run in fifty ended in another state."}, "notes": ["A learned potential took the relaxation's first steps, and DFT finished it. No distortion of lower symmetry was looked for, except any that an order of spins or orbitals brings, so the crystal may be unstable against one.", "The hull is built from a list of measured and predicted phases of these elements, in the same method. Most of those were relaxed by a learned potential and then loosely by DFT, which in a few left the potential's cell as it was.", "In our tests the cohesive energies of 22 transition metals missed by 0.4 eV per atom on average, and a compound carries its elements' errors in proportion.", "The states at the Fermi level are averaged over about 0.1 eV.", "Our list of phases has no other structure of this formula, so none was compared.", "r²SCAN can give a metal moments that are too large, or that the real one lacks, and can choose the wrong order."], "caution": "Some of these results are doubtful; see the notes after them.", "values": {"formation_energy_eV_per_atom": -0.547, "energy_above_hull_meV_per_atom": 93, "cohesive_energy_eV_per_atom": 4.29, "band_gap_eV": 0.0, "states_at_fermi_level_per_eV_per_atom": 0.7, "unenhanced_sommerfeld_coefficient_mJ_per_K2_per_mol_of_atoms": 1.64, "density_g_per_cm3": 6.56, "volume_Å3_per_atom": 20.31, "magnetic_order": "ferromagnetic", "kind_of_order_is_decided_in_this_method": false, "net_moment_μB_per_formula_unit": 0.59, "dimensions_of_bonding": 3, "is_polar": true, "nearest_neighbours_Å": {"Sc–Ga": 2.91, "Zr–Ga": 2.94, "In–In": 3.09}, "neighbours": {"Sc": "4 Ga at 2.91 Å, 4 Sc at 3.09 Å and 4 In at 3.18 Å [cuboctahedron]", "Zr": "4 Ga at 2.94 Å, 4 Zr at 3.09 Å and 4 In at 3.18 Å [cuboctahedron]", "In": "4 In at 3.09 Å, 4 Sc at 3.18 Å and 4 Zr at 3.18 Å [cuboctahedron]", "Ga": "4 Sc at 2.91 Å, 4 Zr at 2.94 Å and 4 Ga at 3.09 Å [cuboctahedron]"}, "shortest_distances_of_other_pairs_Å": {"Sc–Zr": 3.89}, "lowest_mixture_of_other_formulas": [{"formula": "ZrGa", "space_group": "I4_1/amd", "share_of_atoms": 0.5, "formation_energy_eV_per_atom": -0.724, "structure_is_from": "the Materials Project"}, {"formula": "ScIn", "space_group": "P4/mmm", "share_of_atoms": 0.5, "formation_energy_eV_per_atom": -0.556, "structure_is_from": "the Materials Project"}], "energy_above_that_mixture_meV_per_atom": 93}, "structure": {"cell": {"a": 3.087, "c": 8.524}, "sites": [["Sc", "1a", 0, 0, 0], ["Zr", "1a", 0, 0, 0.4568], ["In", "1b", 0.5, 0.5, 0.7285], ["Ga", "1b", 0.5, 0.5, 0.2263]], "relaxed_in": "r²SCAN", "before_relaxation": {"source": "a calculated one from the Alexandria database", "space_group": "P4mm", "cell": {"a": 3.094, "c": 8.605}, "sites": [["Sc", "1a", 0, 0, 0], ["Zr", "1a", 0, 0, 0.4523], ["In", "1b", 0.5, 0.5, 0.7264], ["Ga", "1b", 0.5, 0.5, 0.2234]]}}, "notes_on_the_results": {"notes": ["The formation energy is relative to hcp Sc (ferromagnetic in r²SCAN, unlike the real metal; the moments lower that metal by about 40 meV per Sc atom), ω-Zr (lower in r²SCAN than its usual form), tetragonal In and α-Ga.", "The magnetic order is undecided, since the lowest states are too close to rank with confidence."]}, "run_times": {"relaxation_and_ground_state": ["The learned potential PET-MAD, first guess at the structure, which DFT may not use (4 atoms): 12 s on 4 vCPUs (AMD EPYC).", "r²SCAN single point, 9 runs: from 7 s (4 atoms, 588 k-points, light settings) to 32 s (8 atoms, 300 k-points, spin-polarised, light settings) on 4 vCPUs (AMD EPYC), summing to 2.3 min.", "r²SCAN single point, 2 runs (8 atoms, 1,600 k-points, spin-polarised): 22 to 31 s each on 16 vCPUs (AMD EPYC).", "r²SCAN relaxation (4 atoms, 432 k-points, spin-polarised, 9 steps): 36 s on 4 vCPUs (AMD EPYC).", "r²SCAN relaxation, 5 runs (spin-polarised): from 13 s (8 atoms, 280 k-points, 6 steps) to 53 s (8 atoms, 1,600 k-points, 4 steps) on 16 vCPUs (AMD EPYC), summing to 2.8 min.", "r²SCAN single point, 2 runs (8 atoms, spin-polarised, light settings): 24 s (294 k-points) and 49 s (400 k-points) on 4 vCPUs (AMD EPYC).", "r²SCAN single point (16 atoms, 150 k-points, spin-polarised, light settings): 37 s on 16 vCPUs (AMD EPYC).", "r²SCAN single point with band energies (4 atoms, 3,200 k-points, bands at 247 k-points, spin-polarised): 22 s on 16 vCPUs (AMD EPYC).", "Together these used 92 vCPU-minutes."]}}